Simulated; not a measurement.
{"formula": "ScTi2Sn", "space_group": "Cmcm", "property": "Bader charges", "method": {"name": "r²SCAN, with Bader's analysis of the density", "program": "our DFT code", "known_error": "In our tests on over 100 crystals, our DFT code's and VASP's mean charges of an element differed by 0.01 e in the median, and by about 0.3 e at most, in perchlorates, where our DFT code's match a calculation with all the electrons."}, "notes": ["A Bader charge is not an oxidation state: in a salt it's usually smaller, and in an alloy it also counts how the atoms share the space.", "Our own script averages the atoms' charges, and gives any maximum of the density on a bond between two like atoms of a non-metal or metalloid to those atoms.", "Electrons between the atoms, as in an electride, count as an atom's unless the density has a maximum there.", "The values leave out spin–orbit coupling."], "caution": "Some of these results are doubtful; see the notes after them.", "values": {"mean_charges_e": {"Sc": 1.47, "Ti": null, "Sn": -2.06}, "mean_basin_volumes_Å3": {"Sc": 13.0, "Ti": 15.7, "Sn": 36.4}, "electrons_outside_the_atoms_per_formula_unit": null}, "structure": {"cell": {"a": 4.087, "b": 19.675, "c": 4.085}, "sites": [["Sc", "4c", 0, 0.188, 0.25], ["Ti", "4c", 0, 0.5492, 0.25], ["Ti", "4c", 0, 0.9494, 0.25], ["Sn", "4c", 0, 0.3409, 0.25]], "relaxed_in": "r²SCAN", "starting_structure": "a calculated one from the Alexandria database"}, "ground_state": {"method": "r²SCAN", "program": "our DFT code", "energy_above_hull_meV_per_atom": 0, "magnetic_order": "none"}, "notes_on_the_results": {"notes": ["The density has maxima away from the nuclei, whose 0.28 electrons per formula unit belong to no atom.", "Some are so faint that a small change of the density could remove them. Ti has +0.44 e with them and about +0.30 without, so its charge is not settled."]}, "run_times": {"this_property": ["Our DFT code, r²SCAN single point with Bader charges (8 atoms, 560 k-points): 40 s on 4 vCPUs (AMD EPYC)."]}}